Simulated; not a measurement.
{"formula": "Cs2LiGaP2", "space_group": "Ibam", "property": "spin–orbit splittings at the band edges", "method": {"name": "r²SCAN with spin–orbit coupling", "program": "dft", "known_error": "In our tests on 11 semiconductors with no atom heavier than tellurium, r²SCAN's split-off energies were typically 5% under the measured ones (in Carrier and Wei, arXiv:cond-mat/0403409), while its gaps are usually too narrow, and its spin splittings have had only one test against measurement (Sakano et al., arXiv:1205.3005)."}, "notes": ["The bands, and so the gap, were made self-consistent with spin–orbit coupling, with no atom moved.", "The crystal has an inversion, which with time reversal keeps every level twofold, so no band's spins are split.", "Coordinates of k are in the reciprocal axes of the conventional cell.", "The remaining notes are on the crystal's structure and ground state.", "The gap in r²SCAN+rVV10 is typically 20 to 30% too narrow, by our tests."], "structure": {"cell": {"a": 6.286, "b": 16.334, "c": 6.238}, "sites": [["Cs", "8j", 0.2289, 0.1733, 0], ["Li", "4a", 0, 0, 0.25], ["Ga", "4b", 0.5, 0, 0.25], ["P", "8j", 0.2194, 0.4222, 0]], "relaxed_in": "r²SCAN+rVV10", "starting_structure": "a calculated one, made by putting other elements into a structure from the Materials Project or the Crystallography Open Database and relaxing it with the learned potential PET-OMat"}, "values": {"r²SCAN_gap_without_the_coupling_eV": 1.64, "r²SCAN_gap_with_the_coupling_eV": 1.63, "valence_top_at": "zone-boundary point k = (0, 1, 0)", "conduction_bottom_at": "Γ", "valence_spin_splitting_meV": 0, "valence_spin_splitting_coefficient_α_eV_Å": 0, "conduction_spin_splitting_meV": 0, "conduction_spin_splitting_coefficient_α_eV_Å": 0}, "ground_state": {"method": "r²SCAN+rVV10", "program": "dft", "energy_above_hull_meV_per_atom": 0, "magnetic_order": "none"}, "notes_on_the_results": {"notes": ["Without the coupling, neither edge is a threefold level that lies clear of the other bands, so no split-off energy is given."]}, "run_times": {"this_property": ["r²SCAN single point, 2 runs (12 atoms): 5 s (32 k-points) and 7 s (120 k-points) on 4 vCPUs (AMD EPYC).", "r²SCAN single point with band energies, 2 runs (12 atoms, 32 k-points): 8 s (bands at 32 k-points) and 12 s (bands at 47 k-points) on 4 vCPUs (AMD EPYC).", "r²SCAN+SOC single point with band energies (12 atoms, 32 k-points, with a search for the band edges over many further k-points): 13 s on 16 vCPUs (Intel Xeon).", "Together these used 5.6 vCPU-minutes."]}}